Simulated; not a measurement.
{"formula": "Ru(Se2O5)(SeO4)", "space_group": "Cc", "property": "refractive index and optical absorption", "method": {"name": "r²SCAN by independent particles, moved to HSE06's gap, without excitons, local fields, phonons or spin–orbit coupling", "program": "dft", "known_error": "We have no test on magnets, and in our tests on 54 other crystals with direct gaps over 1.2 eV, it missed the refractive index measured below the gap by 3% on average."}, "notes": ["The onsets share the error of HSE06's gap. In our one test on a magnet of a 4d or 5d metal HSE06's gap was about 2 eV wider than the measured one, and in 44 magnetic insulators of 3d metals it missed by 0.7 eV on average.", "Coordinates of k are in the reciprocal axes of the conventional cell.", "The remaining notes are on the crystal's structure and ground state.", "r²SCAN can choose the wrong magnetic order, or give one to a crystal that really has none."], "caution": "Some of these results are doubtful; see the notes after them.", "values": {"refractive_index_at_long_wavelengths": 2.03, "electronic_permittivity": 4.13, "refractive_index_at_589_nm": 2.16, "refractive_index_at_589_nm_by_polarisation": {"at 20° from c": 2.09, "along b": 2.11, "at 17° from a": 2.27}, "birefringence_at_long_wavelengths": 0.132, "birefringence_at_589_nm": 0.179, "abbe_number": null, "onset_of_direct_absorption_at_1_per_μm_eV": 2.21, "onset_above_band_gap_eV": 0.15, "onset_of_direct_absorption_at_10_per_μm_eV": 3.1, "direct_absorption_at_589_nm_per_μm": 0, "efficiency_of_an_ideal_solar_cell_0.5_μm_thick_by_direct_absorption_percent": 10.8}, "structure": {"cell": {"a": 14.026, "b": 7.686, "c": 9.25, "beta": 127.96}, "sites": [["Ru", "4a", 0, 0.2456, 0], ["Se", "4a", 0.0804, 0.4683, 0.7998], ["Se", "4a", 0.2495, 0.0023, 0.2541], ["Se", "4a", 0.376, 0.4812, 0.6397], ["O", "4a", 0.0639, 0.4674, 0.9675], ["O", "4a", 0.0675, 0.3136, 0.2575], ["O", "4a", 0.1508, 0.144, 0.0795], ["O", "4a", 0.1828, 0.0954, 0.8213], ["O", "4a", 0.2391, 0.4431, 0.9259], ["O", "4a", 0.316, 0.1076, 0.6923], ["O", "4a", 0.3494, 0.1479, 0.4229], ["O", "4a", 0.4243, 0.3188, 0.2375], ["O", "4a", 0.4449, 0.4748, 0.5396]], "relaxed_in": "r²SCAN", "starting_structure": "a calculated one from the Alexandria database"}, "ground_state": {"method": "r²SCAN", "program": "dft", "energy_above_hull_meV_per_atom": 60, "magnetic_order": "antiferromagnetic"}, "notes_on_the_results": {"notes": ["Every transition is moved up by 1.39 eV, which makes the least direct gap 2.19 eV, as in HSE06. The band gap in HSE06 is 2.06 eV, and without phonons nothing is absorbed between the two.", "The transition across r²SCAN's least direct gap, at the zone-boundary point k = (1, 0, 0), is forbidden or nearly so: its Kane energy 2|p|²/m is under 0.01 eV. No transition at that point up to 3.0 eV higher has a mean Kane energy of 1 eV.", "The polarisations' onsets lie close together: their spread, from where one reaches 1 per μm to where all do, is 0.05 eV.", "Up to 9 eV, the mean ε₂, smoothed by 0.1 eV, has peaks of 1.8 at 3.2 eV, 2.3 at 4.7 eV and 4.6 at 6.6 eV.", "The mean index rises by 0.1310 from 656 to 486 nm, for an Abbe number of 8.9, which doesn't count, since the crystal absorbs at or near those wavelengths.", "Sunlight (AM1.5G) offers 13.2 mA/cm² above the band gap of 2.06 eV, of which a film 500 nm thick on a mirror, with no reflection at its front, absorbs 6.7 by direct transitions. With only the radiative loss of a perfect absorber with that gap, a film's efficiency would be 10.8%. That is as uncertain as the absorption near the edge.", "The shift exceeds the gap that it corrects, so the strength of the absorption near the edge is uncertain. Where that absorption is strong, the index is uncertain too, even at long wavelengths. In a magnet one shift for all transitions is crude, and those within an ion's own shell, which colour many such crystals, are missing.", "The remaining notes are on the crystal's structure and ground state.", "Without a U, the gap in r²SCAN of a compound with moments on an open d shell can be several times too narrow.", "The ground state leaves out spin–orbit coupling, which is strong on Ru, and can change or remove the moments, and with them the order and any gap."]}, "run_times": {"this_property": ["HSE06 single point with band energies (26 atoms, 3×3×3 k-mesh, bands at 6 k-points, spin-polarised): 2.4 min on 16 vCPUs (AMD EPYC).", "r²SCAN single point with independent-particle optics (26 atoms, 96 k-points, 48-point k-mesh for the optics, 210 bands, k·p interpolation between the k-points, spin-polarised): 2.3 min on 16 vCPUs (AMD EPYC).", "r²SCAN single point with independent-particle optics (26 atoms, 96 k-points, 1 k-point for the optics, 44 empty bands, spin-polarised): 2.5 min on 16 vCPUs (AMD EPYC).", "Together these used 1.9 vCPU-hours."]}}